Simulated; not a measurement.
{"material": "amorphous Si₈₉H₁₁ at 2.354 g/cm³", "family": "covalent amorphous films", "design": {"base": "Si", "second": "H", "second_percent": 11, "third": null, "third_percent": 0, "fourth": null, "fourth_percent": 0, "packing": 103}, "nominal_atomic_percent": {"H": 11.0, "Si": 89.0}, "method": "One cell of this glass, which learned potentials quenched from the melt and DFT then relaxed. One cell's values scatter about the glass's. Springs hindered gas molecules from forming while it was hot, and where there is Si they also hinder any O from bonding to C or H. The density is an input. So fast a quench leaves far more dangling bonds than a real film has, and the composition may really crystallise or unmix. VASP then calculated the cells in r²SCAN+rVV10 at one k-point, without spin. A cell counts as relaxed if no force is over 0.15 eV/Å. A learned potential proposes how the ions follow a strain or a field, and directions in which it slides are pinned. That can leave one cell's modulus a fifth too high. The moduli are Voigt's averages, an upper bound. Neighbours are counted within 0.4 Å of the sum of their covalent radii but not across four-membered rings, and their means are over the atoms other than hydrogen. The mean bond length averages each kind of bond's median, and leaves out bonds to hydrogen. The formation energy is from the elements' crystals and molecules, whose runs had their own cutoff and k-meshes, with no correction. The electrons' responses are plain r²SCAN's. The spectrum is of independent electrons on a finer mesh, with the empty bands raised by HSE06's shift. The index is at 633 nm, from ε∞ in a finite field, with that spectrum's dispersion. A defect's absorption can pull a cell's index below √ε∞.", "check_against_measurements": {"summary": "Against measurements on deposited films, at their measured densities, this method's mean error, and its root-mean-square error in a change, were: Young's modulus 15% high and 31% (9 cases, and 4 with no value); index 31% high and 76% (10 cases, and 7 with no value); dielectric constant κ 4% low and 23% (13 cases, and 1 with no value). Over amorphous materials of all sorts, they were 1% high and 2% for 50 bond lengths, and 1% high and 13% for 53 coordination numbers. The index did no better than predicting no change. No formation energy or thermal conductivity was compared.", "properties": {"Young's modulus": {"bar": "missed, with an error in a change of 31%, against a bar of 22% and 143% for predicting no change", "least_change_taken_as_resolved": "37%"}, "dielectric constant κ": {"bar": "missed, with an error in a change of 23%, against a bar of 15% and 40% for predicting no change", "least_change_taken_as_resolved": "27%"}, "mean bond length": {"bar": "missed, with an error in a change of 2.7% among films, against a bar of 2% and 22% for predicting no change", "least_change_taken_as_resolved": "4%"}, "mean coordination number": {"bar": "missed, with an error in a change of 13% (15% among films), against a bar of 10% and 69% for predicting no change", "least_change_taken_as_resolved": "17%"}}, "failed": {"refractive index": "an error in a change of 76%, against a bar of 3.5% and 18% for predicting no change"}}, "atoms_in_the_cell": {"H": 12, "Si": 97}, "density_g_per_cm3": 2.354, "youngs_modulus_gpa": 106.416, "mean_coordination": 3.979, "mean_bond_length_angstrom": 2.339, "formation_energy_ev_per_atom": 0.27, "pressure_gpa": 2.579, "bulk_modulus_gpa": 77.921, "shear_modulus_gpa": 41.817, "hse06_gap_between_levels_at_gamma_ev": 0.173, "failures": ["It gave no response to a field. Its gap in r²SCAN is under 0.25 eV, which is too narrow for a finite field."], "structure_from_the_learned_potential": {"cubic_cell_side_angstrom": 12.451, "positions_angstrom": {"H": [[5.003, 12.107, 4.799], [6.165, 8.388, 4.103], [5.08, 7.793, 6.12], [4.077, 7.173, 8.106], [7.0, 11.216, 4.627], [7.626, 7.04, 2.671], [8.336, 7.278, 5.866], [9.476, 9.223, 5.802], [6.741, 6.963, 7.411], [5.675, 7.29, 1.957], [4.779, 10.478, 6.059], [7.041, 9.147, 5.975]], "Si": [[3.101, 8.008, 0.376], [2.738, 5.126, 4.522], [11.035, 11.398, 11.479], [1.907, 9.895, 12.342], [5.004, 2.013, 2.757], [2.223, 0.792, 4.546], [0.605, 4.446, 4.968], [10.2, 8.561, 2.334], [9.948, 4.678, 6.637], [10.846, 6.932, 3.991], [7.097, 11.275, 3.141], [11.267, 1.361, 5.3], [11.602, 4.792, 3.219], [5.921, 5.193, 4.455], [9.938, 4.14, 12.32], [11.86, 2.573, 12.293], [1.325, 3.897, 12.272], [4.329, 4.278, 3.038], [8.966, 3.505, 10.257], [1.888, 2.895, 7.653], [2.404, 10.021, 7.247], [11.761, 1.273, 1.729], [4.317, 9.407, 9.754], [3.317, 11.132, 11.067], [10.442, 2.022, 9.089], [6.435, 8.616, 10.312], [11.742, 7.805, 7.984], [6.685, 0.42, 9.975], [8.231, 9.113, 8.975], [0.029, 9.624, 11.026], [10.12, 12.185, 1.009], [4.521, 1.064, 4.786], [0.914, 10.684, 8.94], [5.777, 1.945, 6.553], [10.799, 11.636, 4.43], [9.377, 10.765, 2.743], [6.756, 5.674, 8.163], [0.905, 2.224, 5.683], [8.455, 3.971, 1.871], [0.497, 5.053, 10.441], [10.738, 7.926, 11.214], [8.476, 2.298, 3.565], [1.486, 0.55, 2.325], [7.112, 1.01, 2.295], [7.974, 5.871, 11.997], [11.476, 5.891, 12.037], [3.025, 7.525, 10.561], [4.651, 11.773, 0.411], [6.324, 6.319, 10.372], [5.599, 4.267, 6.665], [2.792, 6.528, 7.682], [9.655, 10.792, 9.735], [9.976, 10.555, 6.256], [3.13, 9.996, 3.553], [12.122, 5.321, 6.965], [8.989, 7.974, 0.329], [7.852, 5.694, 3.277], [4.226, 5.534, 10.934], [9.828, 2.371, 6.818], [9.773, 7.34, 9.138], [5.273, 8.481, 1.161], [3.245, 1.637, 8.993], [11.262, 10.205, 8.153], [8.744, 0.255, 8.897], [1.561, 10.727, 1.971], [8.192, 11.957, 6.763], [0.044, 9.046, 2.41], [4.717, 10.591, 7.578], [8.203, 0.953, 0.245], [1.635, 7.306, 2.073], [12.382, 3.71, 8.656], [5.07, 0.418, 8.233], [5.052, 10.43, 2.335], [3.415, 2.929, 12.298], [9.044, 6.181, 5.152], [4.484, 4.771, 0.745], [5.228, 7.401, 4.692], [3.496, 1.136, 1.247], [7.922, 1.602, 5.778], [7.02, 10.004, 7.184], [8.954, 5.21, 8.654], [7.091, 9.316, 12.374], [4.51, 3.224, 10.279], [11.998, 0.929, 10.622], [2.018, 7.982, 6.098], [6.816, 11.668, 11.993], [3.301, 4.528, 6.709], [0.472, 5.405, 1.396], [2.997, 7.576, 4.017], [6.675, 4.098, 0.429], [12.184, 7.953, 5.679], [6.857, 2.601, 10.972], [12.439, 10.026, 4.559], [1.169, 6.952, 9.283], [1.75, 0.177, 10.024], [1.947, 11.074, 5.255], [10.754, 2.564, 3.384]]}}, "structure_relaxed_by_dft": {"cubic_cell_side_angstrom": 12.451, "positions_angstrom": {"H": [[5.016, 12.108, 4.819], [6.148, 8.395, 4.097], [5.029, 7.768, 6.115], [4.077, 7.125, 8.105], [6.994, 11.292, 4.614], [7.622, 7.047, 2.681], [8.317, 7.256, 5.891], [9.491, 9.209, 5.78], [6.727, 6.996, 7.373], [5.703, 7.252, 1.897], [4.663, 10.136, 6.143], [7.071, 9.112, 5.939]], "Si": [[3.12, 8.032, 0.347], [2.716, 5.059, 4.507], [11.049, 11.372, 11.509], [1.957, 9.939, 12.329], [5.063, 2.011, 2.732], [2.258, 0.845, 4.546], [0.566, 4.444, 4.969], [10.231, 8.551, 2.342], [9.893, 4.66, 6.684], [10.862, 6.933, 4.018], [7.102, 11.287, 3.124], [11.268, 1.362, 5.315], [11.591, 4.803, 3.208], [5.909, 5.182, 4.461], [9.965, 4.028, 12.397], [11.885, 2.548, 12.301], [1.34, 3.902, 12.279], [4.337, 4.257, 3.033], [8.931, 3.474, 10.291], [1.91, 2.898, 7.637], [2.359, 10.022, 7.242], [11.792, 1.264, 1.754], [4.296, 9.471, 9.733], [3.334, 11.21, 11.057], [10.41, 2.007, 9.099], [6.421, 8.686, 10.304], [11.74, 7.752, 7.969], [6.643, 0.416, 9.997], [8.246, 9.119, 8.98], [0.062, 9.607, 11.044], [10.156, 12.15, 1.056], [4.557, 1.079, 4.779], [0.905, 10.676, 8.972], [5.784, 1.945, 6.575], [10.757, 11.646, 4.474], [9.385, 10.74, 2.772], [6.736, 5.72, 8.149], [0.903, 2.232, 5.688], [8.429, 3.964, 1.904], [0.47, 5.031, 10.456], [10.737, 7.922, 11.222], [8.504, 2.255, 3.562], [1.528, 0.597, 2.328], [7.175, 1.006, 2.224], [7.931, 5.949, 11.975], [11.428, 5.867, 12.052], [3.031, 7.568, 10.525], [4.689, 11.779, 0.429], [6.286, 6.387, 10.328], [5.616, 4.267, 6.68], [2.785, 6.505, 7.657], [9.666, 10.82, 9.739], [9.96, 10.534, 6.298], [3.134, 10.021, 3.573], [12.077, 5.267, 6.976], [8.987, 8.033, 0.324], [7.832, 5.701, 3.295], [4.202, 5.552, 10.91], [9.817, 2.352, 6.832], [9.767, 7.33, 9.146], [5.277, 8.485, 1.17], [3.242, 1.633, 8.955], [11.269, 10.168, 8.166], [8.704, 0.278, 8.933], [1.578, 10.774, 1.947], [8.187, 11.968, 6.778], [0.062, 9.102, 2.405], [4.751, 10.551, 7.609], [8.327, 0.967, 0.19], [1.634, 7.336, 2.047], [12.414, 3.689, 8.661], [5.066, 0.395, 8.228], [5.048, 10.43, 2.354], [3.44, 2.928, 12.264], [9.052, 6.177, 5.17], [4.501, 4.776, 0.74], [5.204, 7.397, 4.68], [3.537, 1.145, 1.231], [7.92, 1.602, 5.776], [7.086, 9.995, 7.131], [8.912, 5.212, 8.704], [7.074, 9.355, 12.379], [4.488, 3.251, 10.211], [11.976, 0.915, 10.616], [1.995, 7.971, 6.095], [6.856, 11.707, 12.013], [3.319, 4.516, 6.684], [0.469, 5.419, 1.396], [2.979, 7.577, 4.011], [6.691, 4.079, 0.405], [12.166, 8.026, 5.683], [6.783, 2.635, 10.912], [12.432, 10.061, 4.562], [1.171, 6.91, 9.279], [1.741, 0.204, 9.995], [1.945, 11.123, 5.252], [10.779, 2.557, 3.388]]}}, "run_times": ["melt and quenches on learned NEPs in LAMMPS, and an anneal on PET-MAD-S 1.6, 6 runs (108 to 109 atoms): 4,333 to 5,182 s each on 4 vCPUs (AMD EPYC).", "r²SCAN+rVV10 relaxation in VASP, 6 runs (108 to 109 atoms): 299 to 768 s each on 16 vCPUs (AMD EPYC, Intel Xeon).", "r²SCAN response to a field in VASP, 2 runs (108 to 109 atoms): 1,296 to 2,215 s each on 16 vCPUs (AMD EPYC).", "r²SCAN+rVV10 force constants in VASP, 2 runs (108 to 109 atoms): 331 to 481 s each on 16 vCPUs (AMD EPYC).", "r²SCAN+rVV10 elastic constants in VASP, 6 runs (108 to 109 atoms): 518 to 802 s each on 16 vCPUs (AMD EPYC, Intel Xeon).", "HSE06 levels in VASP, 4 runs (108 to 109 atoms): 65 to 82 s each on 16 vCPUs (AMD EPYC, Intel Xeon).", "r²SCAN optical spectrum in VASP, 4 runs (108 to 109 atoms): 259 to 358 s each on 16 vCPUs (AMD EPYC, Intel Xeon).", "r²SCAN response to a field in VASP, with no result, 2 runs: 39 to 50 s each on 16 vCPUs (AMD EPYC)."]}